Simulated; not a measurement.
{"material": "amorphous SiO₂/largely crystalline HfO₂ with an oxide layer of 50% Ga and 50% Mo", "family": "dipole layers between amorphous silica and largely crystalline hafnia", "design": {"dopant": "Ga", "codopant": "Mo", "share": 50}, "added_cations_1e14_per_cm2": {"Ga": 3.63, "Mo": 3.63}, "method": "Learned potentials made this structure. NEP89 quenched the two films, and PET-MAD relaxed them, and then, with every mass set to 25 u, melted the middle of the stack at 5000 K, held it at 3200 K for 4.5 ps, cooled it to 1400 K in 9 ps and then to 100 K, and relaxed it. r²SCAN at 500 eV (PAW, Γ point, dipole correction) then relaxed it for up to 12 steps, towards 0.12 eV/Å. Atoms tagged 0 stayed where the potentials put them, and those tagged 2 moved as one body. The undoped stacks' and crystalline oxides' values were calculated beforehand in the DFT code, with the same PAW files. A threshold shift is the vacuum step of a blank, which is the same stack with a layer of HfO₂, less this stack's.", "check_against_measurements": "This method missed its check: for six elements, differences between mean shifts were 0.32 V off, where 0.25 was allowed and predicting no change gives 0.44. That supports a large change's direction, and not its size. The other quantities are unchecked. No measured shift was compared for Ga. No measured shift was compared for Mo.", "limits": "There is no silicon channel, gate metal or fixed charge, and the layer was put at the interface by hand. The potentials have no explicit long-range electrostatics. PET-MAD's energies favour large dipoles more than r²SCAN's do, so it probably exaggerates differences between layers. The slab's free faces can set its gap. The melt's height is fixed by an assumed volume for each oxide, which the added thickness mostly repeats.", "note": "This is one small glass. Its step scatters from glass to glass by 0.6 to 1.2 V, depending on the layer, so only the mean of many is a prediction. A state's shares are as the DFT code divides it among the atoms, and another division would give other shares.", "zero_of_the_shifts": "The blank only adds HfO₂ to HfO₂, which should shift nothing, yet its vacuum step lies 0.26 ± 0.05 V from that of the stack with no layer, for an unknown cause. So the zero of these shifts is unsure by about that much, and those from the blank were mostly more negative than the measured ones.", "threshold_shift_of_all_cells_V": {"mean": -0.004, "standard_error": 0.075, "cells": 128, "mean_from_the_stack_with_no_layer": 0.261}, "r2SCAN": {"vacuum_step_hafnia_less_silica_eV": -1.641, "slab_gap_eV": 2.764, "highest_filled_state_shares": {"Si": 0.0, "O": 0.95, "Hf": 0.04, "Mo": 0.0, "Ga": 0.01}, "lowest_empty_state_shares": {"Si": 0.0, "O": 0.35, "Hf": 0.03, "Mo": 0.59, "Ga": 0.02}, "threshold_shift_V": -0.38, "largest_force_left_eV_per_angstrom": 0.066, "dopants": {"Ga": {"effective_coordination_number": 4.26, "oxygen_bond_angstrom": 1.884, "share_of_its_oxygens_on_Si": 0.18, "share_of_its_oxygens_on_Hf": 0.71}, "Mo": {"effective_coordination_number": 3.97, "oxygen_bond_angstrom": 1.788, "share_of_its_oxygens_on_Si": 0.24, "share_of_its_oxygens_on_Hf": 0.35}}, "Si_O_Si_bridges": 43, "oxygens_on_one_Si": 10, "O_O_bonds": 0}, "structure_from_the_learned_potentials": {"cell_angstrom": [10.5, 10.5, 30.0], "elements": "Si O O Si O O Si O O O O O O O O O O O Si Si O Si O O O O Si Si O O Si O O Si Si O Si O Si Si O O O O Si Si O O O O O O O Si Si O O O Si Si Si O O Si O O O Si O O O Si O Hf Hf O Hf O O O Hf O O Hf O O O O O O Hf Hf Hf O O O O Hf O Hf Hf O O Hf Hf O O Hf O Hf Hf O Hf O Hf O Hf O O O O O Hf O O Hf O O O Hf O O O O O O O O O O O Hf O Hf O O O O Mo O Mo O O O O O O Ga O O Mo Mo O O Ga Ga Ga O O O", "tags": "11011001011100100110111101100100010001010000011110010010001101101000101011122212211221222112121122221112122112222112111122112212112121122122111211111111111111111111111111", "positions_angstrom": [[3.945, 9.805, 11.676], [3.512, 6.728, 9.956], [6.627, 9.704, 5.596], [9.274, 1.585, 12.1], [7.083, 6.526, 13.684], [6.718, 4.893, 7.79], [4.509, 2.993, 8.503], [5.865, 2.997, 9.429], [7.6, 8.615, 7.888], [10.348, 0.332, 12.164], [5.077, 5.828, 11.952], [6.628, 9.759, 10.366], [5.556, 5.339, 5.452], [1.045, 4.351, 6.113], [3.97, 9.809, 10.059], [8.348, 3.036, 8.453], [1.243, 9.675, 5.727], [7.884, 4.822, 10.162], [0.059, 7.597, 15.733], [0.204, 8.68, 6.503], [4.014, 8.239, 12.105], [6.785, 10.345, 11.908], [2.522, 10.418, 12.154], [9.898, 6.849, 9.691], [4.457, 6.346, 7.572], [7.742, 1.143, 11.79], [3.804, 6.753, 11.54], [7.862, 9.688, 6.672], [9.864, 2.401, 6.416], [0.768, 9.058, 15.656], [4.021, 10.445, 8.612], [7.293, 3.114, 6.005], [2.915, 6.08, 5.479], [0.681, 2.569, 9.986], [3.371, 5.82, 8.635], [4.822, 3.277, 6.923], [7.117, 3.914, 9.033], [9.066, 9.314, 9.95], [1.555, 5.878, 6.369], [8.564, 6.259, 10.503], [3.652, 4.265, 9.052], [3.831, 10.454, 5.492], [1.917, 5.953, 7.95], [3.85, 1.557, 8.702], [6.113, 4.17, 6.451], [1.147, 10.431, 11.287], [7.372, 7.304, 10.163], [1.183, 6.477, 15.626], [5.208, 0.122, 12.272], [1.891, 1.73, 6.345], [5.171, 9.845, 7.631], [1.321, 1.082, 10.126], [8.015, 0.734, 7.161], [0.844, 2.901, 6.849], [8.682, 6.304, 13.61], [9.223, 9.119, 5.995], [2.683, 10.059, 7.777], [0.941, 3.118, 8.463], [10.372, 8.429, 9.582], [7.594, 8.778, 9.529], [2.395, 0.167, 6.29], [1.458, 3.731, 10.851], [7.409, 9.356, 13.02], [8.362, 2.306, 6.982], [9.764, 2.48, 10.793], [4.749, 7.971, 5.573], [0.517, 7.113, 6.111], [4.431, 6.442, 5.958], [9.084, 6.267, 12.044], [0.293, 8.938, 8.11], [9.295, 2.294, 13.535], [5.069, 9.499, 6.032], [2.056, 6.202, 18.535], [6.461, 2.132, 20.397], [10.381, 10.39, 16.731], [3.664, 9.159, 22.728], [4.782, 7.411, 23.017], [6.147, 0.408, 24.489], [2.27, 7.367, 20.7], [3.663, 5.664, 22.729], [4.78, 0.41, 23.014], [7.125, 6.541, 18.232], [7.461, 4.041, 19.92], [7.445, 9.153, 24.118], [3.664, 2.162, 22.727], [10.29, 7.578, 20.589], [8.915, 5.657, 22.729], [6.191, 2.154, 22.531], [8.589, 0.404, 24.54], [4.365, 7.241, 17.104], [8.974, 7.452, 18.974], [2.197, 9.158, 24.122], [1.004, 5.668, 20.286], [3.34, 3.912, 24.541], [9.894, 5.52, 18.973], [5.118, 3.854, 20.939], [8.589, 3.902, 24.538], [4.779, 3.913, 23.015], [8.594, 7.406, 24.546], [7.442, 2.153, 24.115], [3.898, 0.266, 19.187], [10.417, 9.763, 18.698], [2.771, 1.149, 17.652], [2.194, 2.16, 24.117], [3.694, 7.423, 19.234], [0.898, 3.91, 24.491], [8.916, 9.153, 22.728], [1.187, 9.24, 20.343], [4.752, 5.551, 19.074], [10.033, 7.405, 23.02], [10.029, 3.905, 23.015], [0.945, 9.149, 22.538], [7.444, 5.654, 24.118], [10.311, 0.435, 20.913], [6.484, 9.079, 20.463], [3.346, 7.412, 24.548], [1.123, 2.263, 20.454], [9.63, 7.608, 17.056], [3.25, 2.239, 15.145], [4.899, 2.154, 19.008], [6.193, 9.152, 22.534], [6.152, 7.406, 24.491], [9.892, 3.358, 15.107], [2.33, 3.902, 20.126], [6.148, 3.908, 24.489], [2.194, 5.661, 24.121], [2.342, 0.587, 20.45], [0.941, 2.154, 22.533], [7.577, 7.236, 20.583], [9.12, 3.547, 18.678], [6.192, 5.656, 22.533], [2.592, 9.131, 18.874], [0.942, 5.654, 22.535], [10.343, 3.878, 20.898], [0.194, 2.281, 18.724], [3.34, 0.412, 24.539], [8.914, 2.153, 22.725], [5.113, 9.123, 18.937], [0.903, 7.405, 24.496], [0.898, 0.41, 24.49], [7.478, 0.343, 20.934], [6.302, 5.629, 20.406], [5.017, 7.421, 20.87], [10.03, 0.404, 23.016], [4.025, 5.311, 14.418], [5.032, 0.369, 20.878], [6.168, 3.701, 13.582], [8.707, 10.278, 15.814], [5.597, 5.273, 13.695], [9.374, 7.633, 14.436], [2.29, 2.428, 16.495], [1.0, 8.935, 10.636], [9.21, 5.066, 14.432], [0.621, 1.578, 15.919], [8.811, 3.43, 16.765], [3.588, 3.266, 12.508], [1.126, 3.758, 13.72], [3.987, 3.844, 19.221], [2.488, 6.042, 12.242], [6.168, 5.472, 15.808], [6.069, 6.894, 16.791], [2.208, 4.213, 12.445], [7.953, 9.225, 19.021], [1.002, 3.93, 16.352], [1.942, 5.418, 16.902], [8.895, 0.251, 19.67], [7.975, 9.085, 14.689], [3.18, 3.912, 17.392], [8.066, 1.794, 19.039], [6.73, 8.232, 15.831]]}, "structure_after_r2SCAN": {"cell_angstrom": [10.5, 10.5, 30.0], "elements": "Si O O Si O O Si O O O O O O O O O O O Si Si O Si O O O O Si Si O O Si O O Si Si O Si O Si Si O O O O Si Si O O O O O O O Si Si O O O Si Si Si O O Si O O O Si O O O Si O Hf Hf O Hf O O O Hf O O Hf O O O O O O Hf Hf Hf O O O O Hf O Hf Hf O O Hf Hf O O Hf O Hf Hf O Hf O Hf O Hf O O O O O Hf O O Hf O O O Hf O O O O O O O O O O O Hf O Hf O O O O Mo O Mo O O O O O O Ga O O Mo Mo O O Ga Ga Ga O O O", "tags": "11011001011100100110111101100100010001010000011110010010001101101000101011122212211221222112121122221112122112222112111122112212112121122122111211111111111111111111111111", "positions_angstrom": [[3.911, 9.766, 11.677], [3.488, 6.796, 9.898], [6.627, 9.704, 5.596], [9.226, 1.519, 11.962], [7.084, 6.328, 13.5], [6.718, 4.893, 7.79], [4.509, 2.993, 8.503], [5.863, 3.005, 9.428], [7.6, 8.615, 7.888], [10.321, 0.299, 12.115], [5.084, 5.814, 11.769], [6.572, 9.666, 10.345], [5.556, 5.339, 5.452], [1.045, 4.351, 6.113], [3.938, 9.809, 10.06], [8.348, 3.036, 8.453], [1.243, 9.675, 5.727], [7.901, 4.792, 10.165], [0.003, 7.463, 15.612], [0.204, 8.68, 6.503], [3.977, 8.194, 12.102], [6.742, 10.271, 11.869], [2.493, 10.362, 12.184], [9.907, 6.833, 9.607], [4.457, 6.346, 7.572], [7.704, 1.049, 11.681], [3.756, 6.733, 11.477], [7.862, 9.688, 6.672], [9.864, 2.401, 6.416], [0.639, 8.947, 15.723], [4.021, 10.445, 8.612], [7.293, 3.114, 6.005], [2.915, 6.08, 5.479], [0.694, 2.573, 9.986], [3.371, 5.82, 8.635], [4.822, 3.277, 6.923], [7.117, 3.914, 9.033], [9.047, 9.274, 9.958], [1.555, 5.878, 6.369], [8.598, 6.232, 10.436], [3.652, 4.265, 9.052], [3.831, 10.454, 5.492], [1.917, 5.953, 7.95], [3.85, 1.557, 8.702], [6.113, 4.17, 6.451], [1.15, 10.42, 11.274], [7.381, 7.248, 10.119], [1.179, 6.397, 15.389], [5.185, 0.064, 12.274], [1.891, 1.73, 6.345], [5.171, 9.845, 7.631], [1.376, 1.102, 10.157], [8.015, 0.734, 7.161], [0.844, 2.901, 6.849], [8.697, 6.243, 13.488], [9.223, 9.119, 5.995], [2.683, 10.059, 7.777], [0.941, 3.118, 8.463], [10.367, 8.416, 9.57], [7.581, 8.732, 9.519], [2.395, 0.167, 6.29], [1.358, 3.755, 10.905], [7.379, 9.287, 12.978], [8.362, 2.306, 6.982], [9.726, 2.398, 10.668], [4.749, 7.971, 5.573], [0.517, 7.113, 6.111], [4.431, 6.442, 5.958], [9.165, 6.27, 11.954], [0.293, 8.938, 8.11], [9.2, 2.291, 13.357], [5.069, 9.499, 6.032], [1.849, 5.88, 18.269], [6.202, 1.786, 20.087], [10.316, 10.419, 16.671], [3.416, 8.815, 22.41], [4.534, 7.067, 22.699], [5.899, 0.064, 24.172], [2.043, 7.036, 20.419], [3.415, 5.32, 22.411], [4.532, 0.066, 22.697], [6.891, 6.228, 17.92], [7.212, 3.707, 19.616], [7.197, 8.809, 23.8], [3.416, 1.818, 22.409], [10.063, 7.23, 20.318], [8.667, 5.313, 22.411], [5.943, 1.81, 22.213], [8.342, 0.06, 24.222], [4.145, 6.94, 16.8], [8.771, 7.15, 18.693], [1.949, 8.814, 23.804], [0.775, 5.326, 19.971], [3.092, 3.568, 24.223], [9.64, 5.186, 18.744], [4.859, 3.511, 20.616], [8.341, 3.558, 24.221], [4.531, 3.568, 22.697], [8.346, 7.062, 24.228], [7.194, 1.809, 23.798], [3.648, -0.063, 18.868], [10.161, 9.366, 18.47], [2.468, 0.892, 17.387], [1.946, 1.816, 23.799], [3.458, 7.107, 18.948], [0.65, 3.566, 24.173], [8.668, 8.809, 22.41], [0.955, 8.887, 20.061], [4.515, 5.238, 18.788], [9.786, 7.061, 22.702], [9.782, 3.561, 22.698], [0.697, 8.805, 22.22], [7.197, 5.31, 23.8], [10.055, 0.107, 20.615], [6.235, 8.744, 20.152], [3.098, 7.068, 24.23], [0.858, 1.871, 20.121], [9.511, 7.172, 16.841], [3.259, 1.905, 14.898], [4.652, 1.814, 18.688], [5.945, 8.808, 22.216], [5.904, 7.062, 24.173], [9.831, 3.264, 14.929], [2.065, 3.512, 19.731], [5.9, 3.564, 24.171], [1.946, 5.316, 23.803], [2.101, 0.242, 20.15], [0.693, 1.81, 22.215], [7.334, 6.903, 20.285], [8.89, 3.209, 18.432], [5.944, 5.311, 22.215], [2.35, 8.804, 18.58], [0.694, 5.31, 22.217], [10.089, 3.468, 20.535], [-0.114, 1.735, 18.363], [3.092, 0.067, 24.222], [8.666, 1.809, 22.407], [4.876, 8.8, 18.616], [0.655, 7.061, 24.178], [0.651, 0.066, 24.172], [7.226, 0.008, 20.642], [6.073, 5.304, 20.105], [4.782, 7.095, 20.564], [9.782, 0.06, 22.698], [3.931, 4.822, 13.937], [4.779, 0.033, 20.554], [6.267, 3.565, 13.039], [8.632, 10.165, 15.807], [5.613, 5.054, 13.401], [9.322, 7.595, 14.317], [2.225, 2.201, 16.173], [0.997, 8.929, 10.612], [9.277, 5.034, 14.318], [0.558, 1.458, 15.544], [8.645, 3.199, 16.518], [3.534, 2.892, 12.174], [1.246, 3.55, 13.694], [3.768, 3.521, 18.906], [2.506, 5.924, 12.132], [5.94, 5.268, 15.459], [5.865, 6.667, 16.503], [2.353, 4.054, 12.439], [7.694, 8.886, 18.721], [0.876, 3.726, 16.258], [1.871, 5.216, 16.584], [8.63, -0.09, 19.374], [7.926, 8.99, 14.644], [3.145, 3.676, 17.015], [7.798, 1.465, 18.749], [6.592, 8.037, 15.643]]}, "run_times": ["melt and quench of 2 cells with the learned potential PET-MAD, 64 runs (170 atoms): 2,516 to 6,238 s each on 4 vCPUs (AMD EPYC, Intel Xeon).", "r²SCAN relaxation, 128 runs (170 atoms): 104 to 777 s each on 16 vCPUs (AMD EPYC, Intel Xeon).", "HSE06 single point, 4 runs (170 atoms): 717 to 987 s each on 16 vCPUs (AMD EPYC, Intel Xeon)."]}